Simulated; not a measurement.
{"formula": "Ti5MoMn4", "space_group": "P4/mmm", "property": "magnetic ground state among collinear orders", "method": {"name": "r²SCAN", "program": "dft", "known_error": "On metals of V to Ni other than oxides and halides in our tests, it told rightly whether a magnet has a net moment or is an antiferromagnet in 82 of 96, made strong magnets' net moments 14% too large on average, and gave moments to 13 of 22 that have no magnetic order. Its competing phases and elements may have used any of our builds. Put on one zero, their energies agreed within 0.13 meV per atom in nine of ten, but about one magnetic run in fifty ended in another state."}, "notes": ["The moments are spins alone, and a site's is that within a sphere whose radius is about 0.4 of its atom's shortest bond.", "A label such as Ti1 counts that element's sites, in the structure's order.", "Plain r²SCAN's moments in the antiferromagnetic metals that we tested were about right where the measured ones are large, but 1 to 2 μB too high where those are about 2 μB or less. Plain r²SCAN also gives moments, small or large, to many metals that have no magnetic order.", "r²SCAN's large moments on Mn made several metals' volumes over 5% too large in our tests."], "caution": "Some of these results are doubtful; see the notes after them.", "structure": {"cell": {"a": 3.153, "c": 15.162}, "sites": [["Ti", "1a", 0, 0, 0], ["Ti", "2g", 0, 0, 0.197], ["Ti", "2g", 0, 0, 0.4006], ["Mo", "1d", 0.5, 0.5, 0.5], ["Mn", "2h", 0.5, 0.5, 0.0994], ["Mn", "2h", 0.5, 0.5, 0.2932]], "relaxed_in": "r²SCAN", "starting_structure": "a calculated one from the Alexandria database"}, "values": {"magnetic_order": "antiferromagnetic", "kind_of_order_is_decided_in_this_method": true, "net_moment_μB_per_formula_unit": 0.0, "site_moments_μB": {"Ti1": [1.02, -1.02], "Ti2": [1.02, -1.02], "Ti3": [0.5, -0.5], "Mn1": [2.82, -2.82], "Mn2": [3.12, -3.12]}, "list_of_orders": [{"order": "the ground state's order (spins opposed in all of the Mn1–Ti1 pairs at 2.68 Å, none of the Mn1–Mn2 pairs at 2.95 Å, none of the Mn1–Mn1 pairs at 3.02 Å, none at 3.13 Å, none of the Mn2–Mn2 pairs at 3.13 Å, none at 6.26 Å and all at 6.30 Å)", "energy_meV_per_magnetic_atom": -6.0}, {"order": "parallel spins on Mn1 and Mn2 with Ti1 and Ti2 opposed", "energy_meV_per_magnetic_atom": 0}, {"order": "spins opposed in none of the Mn1–Mn2 pairs at 2.95 Å, all of the Mn1–Mn1 pairs at 3.02 Å, none at 3.13 Å, none of the Mn2–Mn2 pairs at 3.13 Å, none at 6.26 Å and all at 6.30 Å (no moment on Ti)", "energy_meV_per_magnetic_atom": 48}]}, "ground_state": {"method": "r²SCAN", "program": "dft", "energy_above_hull_meV_per_atom": 21}, "notes_on_the_results": {"notes": ["By their coarse meshes of k-points, the list's energies can be several meV off.", "Spins are parallel out to 5.95 Å, and opposed in all of the Mn2–Mn2 pairs at 6.27 Å and in none of the Mn1–Mn1 pairs at 6.31 Å.", "This is the lowest state found from 34 collinear starts. The list's distances and energies, per Mn, are from rougher runs with fewer k-points, on the structure relaxed from parallel spins. With the two compared states relaxed and with the full k-points, this state lies 6.8 meV per Mn below the state whose large Mn spins are parallel. The list leaves out further states, from +52 up."]}}